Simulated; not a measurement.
{"formula": "Te3Se", "space_group": "Im-3m", "property": "electric field gradients and quadrupole couplings", "method": {"name": "r²SCAN+rVV10", "program": "dft", "known_error": "In our tests on 74 crystals, 83 quadrupole couplings of various elements lay typically 10% from the measured ones, and within 25% four times in five, though small ones can be far off."}, "notes": ["Vzz at other sites: Se 0 by symmetry.", "Spin–orbit coupling is left out, which can move the gradients at and beside Te. In our tests it moved some heavy elements' by next to nothing, and Bi's in Bi₂Se₃ by over half."], "caution": "Some of these results are doubtful; see the notes after them.", "structure": {"cell": {"a": 6.169}, "sites": [["Te", "6b", 0, 0.5, 0.5], ["Se", "2a", 0, 0, 0]], "relaxed_in": "r²SCAN+rVV10", "starting_structure": "a calculated one from the Alexandria database"}, "values": {"sites": null}, "ground_state": {"method": "r²SCAN+rVV10", "program": "dft", "energy_above_hull_meV_per_atom": 122, "magnetic_order": "none"}, "notes_on_the_results": {"notes": ["The gradients are for atoms at rest. Vzz is the tensor's principal value of largest size, in 10²¹ V/m², and η its asymmetry. None is given as a value, since a gradient at Te didn't settle.", "The gradient at Te didn't settle, since its Vzz of about −3.46 changes by 1.08 on a coarser mesh of k-points.", "At another element's site that isn't called unsure, a coarser mesh of k-points may change the gradient by up to a quarter, or by 0.04 × 10²¹ V/m² where it is small."]}, "run_times": {"this_property": ["r²SCAN+rVV10 single point with electric field gradients (4 atoms, 21×21×21 k-mesh): 6 s on 16 vCPUs (AMD EPYC).", "r²SCAN+rVV10 single point with electric field gradients (4 atoms, 15×15×15 k-mesh): 8 s on 4 vCPUs (AMD EPYC).", "Together these used 2.1 vCPU-minutes."]}}